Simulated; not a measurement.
{"formula": "LaZn2Si2", "space_group": "I4/mmm", "property": "plasma frequency and Fermi velocity", "method": {"name": "r²SCAN", "program": "The DFT code and BoltzTraP2 26.3.1", "known_error": "In our tests on 28 metals, its plasma frequencies missed the measured ones by 13% in the median and were mostly too high, most of all in the magnets Fe and FeSn, at 1.7 and 2.6 times the measured."}, "notes": ["BoltzTraP2 interpolated the bands from 210 irreducible k-points. The sums over the Fermi surface are at 300 K, without spin–orbit coupling. The plasma frequency is Drude's, unscreened. All electrons are taken to have one mean free path λ, which isn't calculated. Correlations that make electrons heavier are left out."], "caution": "The crystal's structure or ground state is in some doubt; see the notes after the results.", "values": {"plasma_frequency_eV": 5.3, "rms_fermi_velocity_1e5_m_per_s": 7.7, "resistivity_times_mean_free_path_1e-16_ohm_m2": 14.1, "lowest_plasma_frequency_eV": 4.07, "highest_plasma_frequency_eV": 7.14, "resistivity_times_mean_free_path_along_best_axis_1e-16_ohm_m2": 7.59, "resistivity_times_mean_free_path_along_worst_axis_1e-16_ohm_m2": 24.6}, "structure": {"cell": {"a": 4.2, "c": 10.559}, "sites": [["La", "2a", 0, 0, 0], ["Zn", "4d", 0, 0.5, 0.25], ["Si", "4e", 0, 0, 0.3849]], "relaxed_in": "r²SCAN", "starting_structure": "a calculated one from the Alexandria database"}, "ground_state": {"method": "r²SCAN", "program": "dft", "energy_above_hull_meV_per_atom": 33, "magnetic_order": "none"}, "notes_on_the_results": {"notes": ["The plasma frequency is 4.07 eV in the ab plane and 7.14 along c, with a root mean square of 5.30. On their own k-mesh, these sums have 0.34 states per eV and atom at the Fermi level.", "The resistivity times λ is 24.6 × 10⁻¹⁶ Ω m² in the ab plane and 7.59 along c, with a harmonic mean of 14.1.", "The remaining notes are on the crystal's structure and ground state.", "Learned potentials relaxed some other structures of this formula and put them higher, and DFT didn't calculate them, so one may still be lower."]}, "run_times": {"this_property": ["r²SCAN single point with band energies, 3 runs (5 atoms, 512 k-points): from 7 s (bands at 89 k-points) to 14 s (bands at 320 k-points) on 4 vCPUs (AMD EPYC), summing to 33 s.", "BoltzTraP2, band interpolation and Boltzmann transport, 2 runs (5 atoms, 3 bands): 5 s (210 irreducible k-points) and 6 s (89 irreducible k-points) on 4 vCPUs (AMD EPYC).", "Together these used 2.9 vCPU-minutes."]}}